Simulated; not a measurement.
{"film": "amorphous In–Ga–Zn oxide (In:Ga:Zn = 1:3:2)", "defect": "an added H₂ molecule", "series": "H₂ molecules in amorphous In–Ga–Zn oxide (In:Ga:Zn = 1:3:2), from site to site", "method": "Plane-wave PAW DFT in our DFT code, at the one k-point (¼, ¼, ¼) and at the film's own fixed lattice. r²SCAN found the structures, with the middle of a smooth cutoff at 330 eV in the searches and then at 540 eV. HSE06, DD-PBE0 and HISS are single points at those structures, at 510 eV. DD-PBE0 has 1/ε∞ = 0.294 of exact exchange, by the film's calculated ε∞, and HISS is a double range-separated hybrid. An even number of electrons was relaxed without spin, and then tested for a lower magnetic state in r²SCAN, but in the hybrids only at saddles with a narrow gap. \"HSE06, relaxed\" is no single point, but has each structure converged again in HSE06. At each charge DFT relaxed starting structures about the site, and for a full shell that stayed there a learned potential proposed more. The lowest form at the site was taken, which needn't be the lowest in the cell. Where hops were searched, it then settled, step by step, into any lower minimum that it reaches with its electrons kept, either over less than 0.2 eV or, if that minimum is no hop away, by a way no higher than its lowest hop. Values are for the settled form unless they say otherwise. Only intact H₂ was searched, and a split pair may lie lower. Its turning is treated as a harmonic vibration, which is crude in a wide void. A formation energy has the Fermi level at the conduction edge, counts O from ½O₂ and H from ½H₂ at rest, and has Kumagai and Oba's correction for a charge's images. A level (q/q′) is the Fermi level at which those charges tie. Levels are counted from the same method's conduction edge in the perfect cell, with its atoms at rest, so a negative one is in the gap and a positive one in the band. That edge is at Γ, from a 2×2×2 mesh. Electrons that spread over more than a quarter of the atoms are the band's, and give no value. Atoms' shares and charges, lengths and harmonic wavenumbers are r²SCAN's. A free energy adds the ideal gas and three modes for each atom that comes or goes, and no other change in the film's vibrations or edges. To see whether the glass itself had relaxed, each full shell's form was undone, with any missing O put back in the best of up to 25 holes. A form one hop away wasn't, and may include such a gain. It's the end of one of the lowest few hops, and others may end lower. In, Ga and Zn count as bonded to O within 2.65, 2.35 and 2.5 Å, and to H within 2.45, 2.2 and 2.25. A bond to O is broken or made if it passes that by 0.15 Å on both sides. Coordinates are in Å from the O, the vacant site, the H or the middle of two H.", "film's_making": "The film is modelled by 8 cubic, periodic and stoichiometric cells of 168 atoms, with no surface and no hydrogen of their own. A learned potential cooled each from a melt, at 10 K/ps from 1,900 to 700 K, at no pressure. r²SCAN relaxed the cells to zero pressure, though a cube keeps a shear stress of about 1 GPa, and aged them: it put a vacancy (neutral, and +2) or a proton at each O, or a hydride beside each metal atom, relaxed, undid that and relaxed again, and kept any form that was over 0.04 eV lower with no O–O or metal–metal bond. A wider search can still find lower ones. A sputtered or ALD film isn't made so, and its structure may differ.", "known_errors": "At 34 sites r²SCAN's search was repeated with twice the effort and another seed. Of their 60 forms, 49 kept their energy within 0.05 eV. Seven came out lower, by up to 0.4 eV (about 30% of r²SCAN's gap), and four higher, by up to 0.75. Forms in five compositions were relaxed again in cells eight times as large, in r²SCAN at the lower cutoff and with no new search. Some bare vacancies then gave their electrons to the band, and fell by 0.4 to 1.5 eV (30% of r²SCAN's gap or more), so the small cell can hold forms that a film wouldn't. They were all three neutral ones whose filled level lay within 0.3 eV of the conduction edge, three of 13 from there to 0.7, and seven of nine at +1 within 0.6, but none of 13 deeper forms. With electrons kept at the defect, 39 levels moved by 0.05 eV (root mean square; 4% of that gap), and 81 formation energies by 0.06, but 20 others, in which more than five atoms move over 0.5 Å, by 0.18 (15%). At the same structures, 16 r²SCAN levels differed in VASP by 0.04 eV, and 40 formation energies by 0.07 (root mean squares; 3 and 5% of the gap). From each method's conduction edge, 29 levels lay on average 0.57 eV higher in r²SCAN than in the RPA with G₀W₀'s edge, and 0.40 higher in HSE06 (19 and 14% of G₀W₀'s gap). DD-PBE0's and HISS's differed from the RPA's by 2 and 5% of it (root mean squares), though their gaps are 17% wider.", "lab_check": "We found no measured energy of H₂ in such a film, so that is unchecked. In crystalline ZnO, r²SCAN's harmonic H–H stretch was 1.4% under the one that measured lines imply.", "cell": {"atoms": "In12 Ga36 Zn24 O96", "side_Å": 12.77, "film's_density_g/cm³": 5.48}, "site": "cell 6, site 90, an O that was chosen beside its cell's widest void", "cell's_gap_eV": {"r²SCAN": 1.71, "HSE06": 2.84, "DD-PBE0": 3.98, "HISS": 3.83, "HSE06, relaxed": 2.96}, "charges": [{"charge": "0", "starting_structures": "33, of which 8 went to another place or bonding", "hydrogen_is": "H₂", "hydrogen": [{"nearest_O_Å": 2.265, "other_H_Å": 0.749, "Bader_charge_e": 0.05}, {"nearest_O_Å": 2.379, "other_H_Å": 0.749, "Bader_charge_e": -0.06}], "from_the_chosen_site_Å": 2.32, "film's_change": {"furthest_move": "O by 0.14 Å"}, "atoms_within_3.5_Å_xyz": "H -0.20 -0.31 -0.03; H 0.20 0.31 0.03; Zn 0.56 -0.75 2.19; O -2.40 -0.05 -0.53; Ga 2.47 -0.38 -0.57; O 1.98 1.27 -1.22; O 2.27 -0.58 1.24; O -0.81 -2.55 0.03; O -1.30 -0.25 2.42; O -0.63 2.67 0.41; Ga -2.19 1.70 -0.06; O 1.73 -1.76 -1.48; Zn 1.51 2.68 -0.02; O -1.29 1.78 -2.25; Zn -2.90 -1.07 1.03; In -1.92 -0.25 -2.63; Ga 0.61 -3.08 -0.99", "H's_wavenumbers_cm⁻¹": [4265, 664, 571, 445, 394, 327], "formation_energy_eV": {"r²SCAN": 0.26, "HSE06": 0.38, "DD-PBE0": 0.36, "HISS": 0.33, "HSE06, relaxed": 0.38}, "to_add_for_a_free_energy_eV": {"for its H, against 0.05 bar of H₂": {"100 °C": 0.62, "250 °C": 0.83, "400 °C": 1.05}}}], "note_on_the_runs": "A run of rough relaxations has up to four, with the time of all and the steps of the longest.", "run_times": ["rough r²SCAN relaxations of a search, in our DFT code, 11 runs (168 to 170 atoms): 54 to 530 s each on 8 vCPUs (AMD EPYC).", "relaxations with a learned potential, and not DFT (170 atoms): 3 s on one shared H100.", "r²SCAN relaxation and single point, in our DFT code, 2 runs (168 to 170 atoms): 165 to 173 s each on 8 vCPUs (AMD EPYC).", "single points in HSE06, DD-PBE0, HISS, with the search for lower states, in our DFT code, 2 runs (168 to 170 atoms): 40 to 63 s each on one H200.", "HSE06 relaxation and single point, in our DFT code, 2 runs (168 to 170 atoms): 23 to 32 s each on one H200.", "r²SCAN force constants by finite differences, in our DFT code (170 atoms): 519 s on 8 vCPUs (AMD EPYC).", "the molecule H₂ in each method, in our DFT code (2 atoms): 68 s on one H200.", "single points in r²SCAN, HSE06, DD-PBE0, HISS, with the search for lower states, in our DFT code (168 atoms): 119 s on one H200.", "single points in HSE06, with the search for lower states, in our DFT code (168 atoms): 43 s on one H200."]}